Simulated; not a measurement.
{"series": "Guests put into the same voids of amorphous Ru₈₀P₂₀, in which only the guest changes", "guest": "Zn", "host": "amorphous Ru₈₀P₂₀", "what": "One extra Zn atom, put in turn into each cell's roomiest void and the roomiest that lies 4.5 Å or more from that, and the lowest way that was found out of the place in which it comes to rest. That can be the site of a host atom, which it has pushed away. These are single hops, often uphill or with neighbours moving too, and not a path across the film.", "method": "Plane-wave PAW DFT in our DFT code, in neutral cells at the host's own lattice, with a Gaussian smearing of 0.1 eV and no vibrational terms. r²SCAN relaxed the atoms to about 0.025 eV/Å, and ran climbing-image elastic bands to 0.06, at the one k-point (¼, ¼, ¼) and without the program's default test that a top has only one unstable direction. Its energies are single points with a search for lower electronic states, on a shifted 2×2×2 mesh, with a smooth cutoff centred on 510 eV, and are extrapolated to no smearing. PBEsol and RPBE have the same structures, scaled to the host's volume in that functional, with no relaxation or search of their own, so a very low barrier can come out negative. They start from r²SCAN's state, or for a foreign guest from V to Ni afresh, with a moment on it.", "search": "The learned potential PET-MAD-S 1.6 let the guest fall, up to six times, to any lower state that it found within 2 Å or behind a barrier under 0.3 eV. It then pulled it in up to 16 directions until it rested in a well 2 Å or more away, and relaxed up to six of those paths. r²SCAN ran up to four of the lowest. From r²SCAN's start, another learned potential then made bands to up to 32 points around the guest, and r²SCAN ran up to three of the lowest. Where r²SCAN met a lower start, both searches proposed again from there, for up to six rounds in all. r²SCAN's lowest band from the last start that moves the guest 1.8 Å or more is given, with any that ends in a well preferred. In 1 of the voids a like guest's result pointed to a much lower path or site, so its path, or its whole structure with this guest in its place, was tried too, with more rounds from any lower start. ", "definitions": "The solution energy is the cell's with the guest, less the host's and that of an atom of the guest's element. Where the host relaxed to a lower state once the guest was taken out, that state is the reference (host_settled_by_eV). The barrier is the path's top over its start, and the top over the element is the sum of those two. Any settling of the glass along the path counts in its top and end. An element's reference is its crystal, relaxed in each functional: hexagonal close-packed Zn. A rate is (kT/h) exp(−barrier/kT), with that prefactor assumed, for a guest that is already at the start. It ignores the hop back, and so is no rate of diffusion. Neighbours lie within 0.45 Å of the sum of the two covalent radii. Charges and volumes are Bader's, and are null where the program warned of unstable basins at or beside the guest, and for Be, whose charges proved erratic. Moments are Hirshfeld's, and in a host that is otherwise no magnet a small one on the cell alone may be an artefact. atoms_near lists those within 3.6 Å of the guest, by their x, y and z from it in Å. band is at the one k-point, and gives each image's distance of the guest from its start in Å, and its energy in eV. Of the other bands, an unfinished one was usually stopped as too high, so its top is no saddle, and one to no well ends under 0.05 eV below its top. band's_warnings are the program's own codes. estimated_change_at_a_relaxed_volume_eV comes from the pressures and the bulk modulus, and isn't included in any value.", "lab_check": "This missed its check. In 16 scored cases in Pd–Cu–Si and Fe–Ni–B glasses, the main method's mean barrier was on average 58% from the measured activation energy of diffusion (as tabulated by Faupel et al., Rev. Mod. Phys., 2003), and too low in all, where our mark was 25%. So these single hops' barriers and rates shouldn't be taken for those of long-range diffusion. Changes between guests in one glass were off by a mean of 0.84 eV, or 95% of their measured size, and 29 of the 45 over 0.3 eV had the right sign. No solution energy was checked.", "known_errors": "Sites differ, so in nitrides and carbides a case's mean solution energy has a standard error of about 0.24 eV (34% of its typical size), and its mean barrier one of 0.23 eV (18%). In other hosts those are 0.16 eV (26%) and 0.18 eV (16%). A missed path leaves a barrier too high, and a missed site leaves a solution energy too high and usually its barrier too low. A settling of the glass that no run exposed counts as binding, and leaves a solution energy too low. The later rounds of the search lowered the first round's top by over 0.1 eV in 161 of 791 voids. In 5% of hops the motion across the top is chiefly the host's, so the barrier of the guest's own step may differ. In 15 cases, a search twice as hard from another seed moved 90 solution energies by a mean of 0.24 eV (31% of their mean size): 22 down and 14 up by over 0.1 eV, and at worst by 2.0. It moved 88 barriers by a mean of 0.29 eV (22% of their mean size): 22 down and 24 up by over 0.1 eV, and at worst by 2.5. It moved those 15 cases' mean barriers by a mean of 0.16 eV (12% of their mean size). Going from the one k-point to the mesh moved 1309 barriers of voids and vacancies by a mean of 0.05 eV (5% of their mean size), and a 3×3×3 mesh then moved 16 voids' barriers by a mean of 0.02 eV (1% of their mean size). VASP's r²SCAN, on the same structures, differed from 23 barriers by a mean of 0.005 eV (0.5% of their mean size). The test of a top's order left 13 voids' barriers unchanged, 12 of them in metallic glasses. Three more, in trial cells of nitrides, gave no comparison, as the repeat found a lower start. No larger cell was tried.", "the_host": {"cells": "3 periodic cells with no surface, chosen from four or five for a low energy and no strong Bragg peak, though so small a cell can be partly ordered or demixed. Learned potentials quenched them from the melt (NEP89, under 1 GPa, at about 2 and 40 K/ps). The learned PET-MAD-S 1.6 annealed each briefly and kept whichever of 500 or more local disturbances, swaps of unlike atoms among them, lowered it, and r²SCAN relaxed it to about zero stress. Such a glass can still settle further, and a deposited film can be more porous, less pure or crystalline.", "atoms_in_a_cell": {"P": 20, "Ru": 80}, "in_r²SCAN_without_spin": {"density_g_cm3": 10.66, "one_cell's_rough_bulk_modulus_GPa": 290, "states_at_the_Fermi_level_per_eV_and_atom": 0.82, "mean_Bader_charges_e": {"P": -0.18, "Ru": 0.04}}}, "over_the_voids": {"solution_energy_eV": {"count": 6, "mean": {"r²SCAN": 0.49, "PBEsol": 0.46, "RPBE": 0.55}, "r²SCAN's_range": [-0.13, 1.43], "r²SCAN's_standard_error": 0.24, "methods'_agreement_beyond_0.05_eV": {"on_each_member's_sign": {"agree": 5, "disagree": 0, "too_close_to_tell": 1}, "on_each_pair's_order": {"agree": 15, "disagree": 0}}}, "barrier_eV": {"count": 6, "mean": {"r²SCAN": 1.02, "PBEsol": 1.08, "RPBE": 0.92}, "r²SCAN's_range": [1.33], "r²SCAN's_standard_error": 0.09, "methods'_agreement_beyond_0.05_eV": {"on_each_member's_sign": {"agree": 6, "disagree": 0}, "on_each_pair's_order": {"agree": 13, "disagree": 1, "too_close_to_tell": 1}}}, "top_over_the_element_eV": {"count": 6, "mean": {"r²SCAN": 1.51, "PBEsol": 1.54, "RPBE": 1.47}, "r²SCAN's_range": [0.8, 2.23], "r²SCAN's_standard_error": 0.22, "methods'_agreement_beyond_0.05_eV": {"on_each_member's_sign": {"agree": 6, "disagree": 0}, "on_each_pair's_order": {"agree": 12, "disagree": 1, "too_close_to_tell": 2}}}}, "voids": [{"cell": 1, "took_the_site_of_a_host_atom": "Ru", "solution_energy_eV": {"r²SCAN": 0.01, "PBEsol": 0.02, "RPBE": 0.06}, "barrier_eV": {"r²SCAN": 1.33, "PBEsol": 1.54, "RPBE": 1.33}, "top_over_the_element_eV": {"r²SCAN": 1.34, "PBEsol": 1.56}, "end_over_start_eV": {"r²SCAN": 1.12, "RPBE": 1.12}, "log10_of_the_hop's_rate_per_s": {"100 °C": {"r²SCAN": -5.1, "PBEsol": -8.0, "RPBE": -5.1, "spread": 2.9}, "400 °C": {"r²SCAN": 3.2, "PBEsol": 1.6, "RPBE": 3.2, "spread": 1.6}}, "in_r²SCAN": {"start's_distance_from_the_void_Å": 2.1, "at_the_start": {"neighbours": {"P": {"count": 2, "shortest_Å": 2.52, "mean_Å": 2.55}, "Ru": {"count": 8, "shortest_Å": 2.53, "mean_Å": 2.65}}, "charge_e": 0.4, "volume_Å³": 10.8, "moment_μB": 0.0}, "host_atoms_displaced_over_1_Å_at_the_start": {"P": 1, "Ru": 3}, "rise_in_the_cell's_pressure_on_insertion_GPa": 2.95, "estimated_change_at_a_relaxed_volume_eV": {"solution_energy": -0.13, "barrier": -0.14}, "at_the_top": {"neighbours": {"Ru": {"count": 7, "shortest_Å": 2.38, "mean_Å": 2.61}}, "charge_e": 0.32, "volume_Å³": 11.7, "moment_μB": 0.0}, "moving_most_across_the_top": "the guest", "at_the_end": {"neighbours": {"P": {"count": 1, "shortest_Å": 2.43, "mean_Å": 2.43}, "Ru": {"count": 10, "shortest_Å": 2.4, "mean_Å": 2.67}}, "charge_e": 0.39, "volume_Å³": 10.1, "moment_μB": 0.0}, "jump_Å": 2.63, "neighbours_left_behind": 6, "other_atoms_that_moved_over_1_Å": ["P 2.8", "Ru 2.4", "Ru 1.2"], "band": [[0.0, 0.0], [0.1, 0.01], [0.0, 0.14], [0.2, 1.07], [0.4, 1.15], [0.4, 1.03], [0.7], [1.6, 1.44], [2.0, 1.53], [2.5, 1.53], [2.6, 1.11]], "band's_warnings": ["neb_end_point"], "other_bands'_tops_eV": ["2.95", "2.12 (to no well)", "2.96 (to no well)", "3.37 (unfinished)", "4.06 (unfinished)"], "moved_with_spin": false, "rise_in_the_cell's_pressure_from_start_to_top_GPa": 1.31}}, {"cell": 1, "doubts": ["Some of these results are doubtful; see the notes after them."], "solution_energy_eV": {"r²SCAN": 0.15, "PBEsol": 0.17, "RPBE": 0.25}, "barrier_eV": {"r²SCAN": 1.11, "PBEsol": 1.31, "RPBE": 1.09}, "top_over_the_element_eV": {"r²SCAN": 1.26, "PBEsol": 1.48, "RPBE": 1.34}, "end_over_start_eV": {"r²SCAN": 1.3, "PBEsol": 1.2, "RPBE": 1.16}, "log10_of_the_hop's_rate_per_s": {"100 °C": {"r²SCAN": -2.2, "PBEsol": -4.8, "RPBE": -1.8, "spread": 3.0}, "400 °C": {"r²SCAN": 4.8, "PBEsol": 3.3, "RPBE": 5.0, "spread": 1.7}}, "in_r²SCAN": {"start's_distance_from_the_void_Å": 0.8, "at_the_start": {"neighbours": {"P": {"count": 2, "shortest_Å": 2.46, "mean_Å": 2.51}, "Ru": {"count": 9, "shortest_Å": 2.44, "mean_Å": 2.6}}, "charge_e": 0.41, "volume_Å³": 9.7, "moment_μB": 0.0}, "host_atoms_displaced_over_1_Å_at_the_start": {"Ru": 2}, "rise_in_the_cell's_pressure_on_insertion_GPa": 2.8, "estimated_change_at_a_relaxed_volume_eV": {"solution_energy": -0.12, "barrier": -0.17}, "at_the_top": {"neighbours": {"P": {"count": 1, "shortest_Å": 2.33, "mean_Å": 2.33}, "Ru": {"count": 7, "shortest_Å": 2.44, "mean_Å": 2.61}}, "charge_e": 0.37, "volume_Å³": 11.1, "moment_μB": 0.0}, "moving_most_across_the_top": "the guest", "at_the_end": {"neighbours": {"P": {"count": 2, "shortest_Å": 2.48, "mean_Å": 2.53}, "Ru": {"count": 9, "shortest_Å": 2.48, "mean_Å": 2.76}}, "charge_e": 0.42, "volume_Å³": 10.9, "moment_μB": 0.0}, "jump_Å": 2.06, "neighbours_left_behind": 5, "other_atoms_that_moved_over_1_Å": ["Ru 2.7", "Ru 2.5", "P 1.2", "Ru 1.1"], "band": [[0.0, 0.0], [0.3, 0.85], [1.4], [1.6, 1.17], [1.7, 1.12], [1.9, 1.13], [2.1, 1.2]], "band's_warnings": ["neb_end_point"], "other_bands'_tops_eV": ["1.51", "1.53 (unfinished)", "1.62 (unfinished)", "1.86 (unfinished)", "1.86 (unfinished)"], "moved_with_spin": false, "rise_in_the_cell's_pressure_from_start_to_top_GPa": 1.55}, "notes_on_the_results": {"doubts": ["The end lies under 0.05 eV below the top, on the band or in the single points, so the guest may fall straight back."]}}, {"cell": 2, "solution_energy_eV": {"r²SCAN": 0.86, "PBEsol": 0.79, "RPBE": 0.87}, "barrier_eV": {"RPBE": 1.01}, "top_over_the_element_eV": {"PBEsol": 1.96, "RPBE": 1.88}, "end_over_start_eV": {"PBEsol": 1.07, "RPBE": 0.89}, "log10_of_the_hop's_rate_per_s": {"100 °C": {"r²SCAN": -2.9, "PBEsol": -2.9, "RPBE": -0.7, "spread": 2.2}, "400 °C": {"r²SCAN": 4.4, "PBEsol": 4.4, "RPBE": 5.6, "spread": 1.2}}, "in_r²SCAN": {"start's_distance_from_the_void_Å": 0.8, "at_the_start": {"neighbours": {"P": {"count": 2, "shortest_Å": 2.39, "mean_Å": 2.55}, "Ru": {"count": 9, "shortest_Å": 2.43, "mean_Å": 2.66}}, "charge_e": 0.46, "volume_Å³": 9.7, "moment_μB": 0.0, "atoms_near": "P 0.77 1.16 -1.94; Ru 1.98 -1.38 -0.31; Ru -1.66 -0.40 1.75; Ru -1.78 0.58 -1.62; Ru 1.15 -0.23 2.29; Ru 0.01 -2.35 1.22; Ru 2.27 1.43 -0.05; P -2.15 1.54 0.58; Ru 0.36 -1.04 -2.58; Ru -0.29 2.79 -0.09; P 1.00 2.01 1.75; P 0.00 -2.73 -1.10; Ru -2.24 -2.06 -0.35; P 3.22 -0.30 1.38"}, "host_atoms_displaced_over_1_Å_at_the_start": {}, "rise_in_the_cell's_pressure_on_insertion_GPa": 2.32, "estimated_change_at_a_relaxed_volume_eV": {"solution_energy": -0.08, "barrier": -0.06}, "at_the_top": {"neighbours": {"P": {"count": 1, "shortest_Å": 2.64, "mean_Å": 2.64}, "Ru": {"count": 8, "shortest_Å": 2.45, "mean_Å": 2.62}}, "charge_e": 0.32, "volume_Å³": 11.4, "moment_μB": 0.0}, "moving_most_across_the_top": "Ru, 2.4 Å from the guest", "at_the_end": {"neighbours": {"P": {"count": 1, "shortest_Å": 2.66, "mean_Å": 2.66}, "Ru": {"count": 8, "shortest_Å": 2.5, "mean_Å": 2.65}}, "charge_e": 0.33, "volume_Å³": 11.8, "moment_μB": 0.0}, "jump_Å": 1.99, "neighbours_left_behind": 5, "other_atoms_that_moved_over_1_Å": ["Ru 1.6", "P 1.2", "P 1.2", "Ru 1.1", "Ru 1.1"], "band": [[0.0, 0.0], [0.1, 0.06], [0.1, 0.28], [0.3, 0.63], [0.4, 0.75], [0.5, 0.71], [0.8, 0.76], [1.2, 1.02], [1.6, 1.05], [1.9, 1.17], [2.0, 1.09]], "other_bands'_tops_eV": ["1.33", "2.12 (unfinished)", "2.13 (unfinished)", "2.32 (unfinished)"], "moved_with_spin": false, "rise_in_the_cell's_pressure_from_start_to_top_GPa": 0.77}}, {"cell": 2, "solution_energy_eV": {"r²SCAN": 1.43, "PBEsol": 1.43, "RPBE": 1.48}, "barrier_eV": {"r²SCAN": 0.8, "PBEsol": 0.8, "RPBE": 0.61}, "top_over_the_element_eV": {"r²SCAN": 2.23, "PBEsol": 2.23, "RPBE": 2.1}, "end_over_start_eV": {"r²SCAN": 0.14, "PBEsol": 0.21, "RPBE": 0.09}, "log10_of_the_hop's_rate_per_s": {"100 °C": {"r²SCAN": 2.1, "PBEsol": 2.1, "RPBE": 4.6, "spread": 2.5}, "400 °C": {"r²SCAN": 7.2, "PBEsol": 7.2, "RPBE": 8.5, "spread": 1.3}}, "in_r²SCAN": {"start's_distance_from_the_void_Å": 0.2, "at_the_start": {"neighbours": {"P": {"count": 2, "shortest_Å": 2.38, "mean_Å": 2.38}, "Ru": {"count": 7, "shortest_Å": 2.37, "mean_Å": 2.51}}, "charge_e": 0.35, "volume_Å³": 9.6, "moment_μB": 0.0}, "host_atoms_displaced_over_1_Å_at_the_start": {}, "rise_in_the_cell's_pressure_on_insertion_GPa": 2.82, "estimated_change_at_a_relaxed_volume_eV": {"solution_energy": -0.11, "barrier": -0.03}, "at_the_top": {"neighbours": {"P": {"count": 2, "shortest_Å": 2.39, "mean_Å": 2.4}, "Ru": {"count": 8, "shortest_Å": 2.39, "mean_Å": 2.7}}, "charge_e": 0.42, "volume_Å³": 10.5, "moment_μB": 0.0}, "moving_most_across_the_top": "Ru, 2.9 Å from the guest", "at_the_end": {"neighbours": {"P": {"count": 2, "shortest_Å": 2.45, "mean_Å": 2.58}, "Ru": {"count": 9, "shortest_Å": 2.39, "mean_Å": 2.65}}, "charge_e": 0.36, "volume_Å³": 10.0, "moment_μB": 0.0}, "jump_Å": 3.14, "neighbours_left_behind": 5, "other_atoms_that_moved_over_1_Å": ["Ru 1.8"], "band": [[0.0, 0.0], [0.1, 0.18], [0.3, 0.42], [0.5, 0.57], [0.6, 0.74], [0.9, 0.61], [1.6, 0.53], [2.1, 0.41], [2.5, 0.31], [2.7, 0.15], [3.1, 0.02]], "other_bands'_tops_eV": ["0.88", "0.95", "0.93 (unfinished)", "0.95 (unfinished)", "1.36 (unfinished)"], "moved_with_spin": false, "rise_in_the_cell's_pressure_from_start_to_top_GPa": 0.4}}, {"cell": 3, "solution_energy_eV": {"PBEsol": 0.53, "RPBE": 0.71}, "barrier_eV": {"PBEsol": 0.7, "RPBE": 0.61}, "top_over_the_element_eV": {"PBEsol": 1.23, "RPBE": 1.32}, "end_over_start_eV": {"RPBE": 0.41}, "log10_of_the_hop's_rate_per_s": {"100 °C": {"r²SCAN": 2.7, "PBEsol": 3.4, "RPBE": 4.7, "spread": 2.0}, "400 °C": {"r²SCAN": 7.5, "PBEsol": 7.9, "RPBE": 8.6, "spread": 1.1}}, "in_r²SCAN": {"start's_distance_from_the_void_Å": 0.3, "at_the_start": {"neighbours": {"P": {"count": 1, "shortest_Å": 2.39, "mean_Å": 2.39}, "Ru": {"count": 9, "shortest_Å": 2.41, "mean_Å": 2.56}}, "charge_e": 0.43, "volume_Å³": 9.2, "moment_μB": 0.0, "atoms_near": "P -1.03 2.13 0.35; Ru 0.63 -2.24 -0.64; Ru -1.02 1.26 -1.85; Ru 0.79 -1.20 2.01; Ru 1.36 2.06 -0.23; Ru -1.92 -0.44 1.68; Ru -1.99 -1.45 -0.81; Ru 2.61 -0.52 0.01; Ru 0.09 1.50 2.23; Ru 1.41 -0.08 -2.31; P -0.78 -0.89 -2.66; P -0.90 -2.57 1.08; P 2.32 0.92 1.74; Ru -3.19 1.21 0.09"}, "host_atoms_displaced_over_1_Å_at_the_start": {}, "rise_in_the_cell's_pressure_on_insertion_GPa": 2.03, "estimated_change_at_a_relaxed_volume_eV": {"solution_energy": -0.06, "barrier": -0.02}, "at_the_top": {"neighbours": {"P": {"count": 1, "shortest_Å": 2.3, "mean_Å": 2.3}, "Ru": {"count": 8, "shortest_Å": 2.47, "mean_Å": 2.64}}, "charge_e": 0.41, "volume_Å³": 10.4, "moment_μB": 0.0}, "moving_most_across_the_top": "Ru, 2.6 Å from the guest", "at_the_end": {"neighbours": {"P": {"count": 2, "shortest_Å": 2.59, "mean_Å": 2.62}, "Ru": {"count": 8, "shortest_Å": 2.49, "mean_Å": 2.76}}, "charge_e": 0.49, "volume_Å³": 11.4, "moment_μB": 0.0}, "jump_Å": 2.02, "neighbours_left_behind": 6, "other_atoms_that_moved_over_1_Å": ["Ru 1.5", "P 1.2"], "band": [[0.0, 0.0], [0.1, 0.42], [0.7], [1.0, 0.71], [1.2, 0.8], [1.6, 0.82], [2.0, 0.64]], "other_bands'_tops_eV": ["0.89", "0.90", "1.21", "1.44 (unfinished)", "1.66 (unfinished)"], "moved_with_spin": false, "rise_in_the_cell's_pressure_from_start_to_top_GPa": 0.36}}, {"cell": 3, "solution_energy_eV": {"r²SCAN": -0.13, "PBEsol": -0.21, "RPBE": -0.06}, "barrier_eV": {"r²SCAN": 0.93, "PBEsol": 0.97, "RPBE": 0.85}, "top_over_the_element_eV": {"r²SCAN": 0.8, "PBEsol": 0.76, "RPBE": 0.79}, "end_over_start_eV": {"r²SCAN": 0.24, "PBEsol": 0.22, "RPBE": 0.25}, "log10_of_the_hop's_rate_per_s": {"100 °C": {"r²SCAN": 0.3, "PBEsol": -0.2, "RPBE": 1.4, "spread": 1.6}, "400 °C": {"r²SCAN": 6.2, "PBEsol": 5.9, "RPBE": 6.8, "spread": 0.9}}, "in_r²SCAN": {"start's_distance_from_the_void_Å": 1.2, "at_the_start": {"neighbours": {"P": {"count": 1, "shortest_Å": 2.6, "mean_Å": 2.6}, "Ru": {"count": 8, "shortest_Å": 2.45, "mean_Å": 2.64}}, "charge_e": 0.34, "volume_Å³": 11.0, "moment_μB": 0.0}, "host_atoms_displaced_over_1_Å_at_the_start": {"Ru": 1}, "rise_in_the_cell's_pressure_on_insertion_GPa": 2.44, "estimated_change_at_a_relaxed_volume_eV": {"solution_energy": -0.09, "barrier": -0.03}, "at_the_top": {"neighbours": {"P": {"count": 1, "shortest_Å": 2.59, "mean_Å": 2.59}, "Ru": {"count": 6, "shortest_Å": 2.39, "mean_Å": 2.57}}, "charge_e": 0.36, "volume_Å³": 11.3, "moment_μB": 0.0}, "moving_most_across_the_top": "the guest", "at_the_end": {"neighbours": {"P": {"count": 1, "shortest_Å": 2.42, "mean_Å": 2.42}, "Ru": {"count": 9, "shortest_Å": 2.43, "mean_Å": 2.63}}, "charge_e": 0.33, "volume_Å³": 10.2, "moment_μB": 0.0}, "jump_Å": 2.12, "neighbours_left_behind": 3, "other_atoms_that_moved_over_1_Å": ["Ru 1.8", "P 1.5", "Ru 1.4"], "band": [[0.0, 0.0], [0.2, 0.35], [0.3, 0.51], [0.3, 0.59], [0.5, 0.33], [0.5, 0.14], [0.5, 0.79], [1.0, 0.9], [1.7, 0.57], [2.0, 0.2], [2.1, 0.14]], "other_bands'_tops_eV": ["1.12", "1.85 (unfinished)", "1.97 (unfinished)", "2.17 (unfinished)", "2.52 (unfinished)", "2.74 (unfinished)"], "moved_with_spin": false, "rise_in_the_cell's_pressure_from_start_to_top_GPa": 0.37}}], "run_times": ["a search for paths on the learned potential PET-MAD-S 1.6 (101 atoms): 3,868 s on 16 vCPUs (AMD EPYC).", "r²SCAN relaxations and elastic bands in our DFT code, for a guest in a void, 14 runs (101 atoms): 35 to 110 s each on one H100.", "searches for saddles and their ends with a learned potential, and not DFT, 6 runs (101 atoms): 70 to 222 s each on one shared H100.", "searches for lower electronic states, and single points in r²SCAN, PBEsol and RPBE, in our DFT code, 7 runs (100 to 101 atoms): 36 to 95 s each on one H100.", "a search for paths on the learned potential PET-MAD-S 1.6 (101 atoms): 1,779 s on 4 vCPUs (Intel Xeon).", "r²SCAN relaxation of an element's crystal in our DFT code (2 atoms): 9 s on 8 vCPUs (AMD EPYC).", "PBEsol relaxation of an element's crystal in our DFT code (2 atoms): 6 s on 8 vCPUs (AMD EPYC).", "RPBE relaxation of an element's crystal in our DFT code (2 atoms): 7 s on 8 vCPUs (AMD EPYC).", "searches for lower electronic states, and single points in r²SCAN, PBEsol and RPBE, in our DFT code, 2 runs (100 atoms): 35 to 36 s each on one H200."]}